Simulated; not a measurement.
{"property": "core-level binding energies and their shifts (XPS)", "surface": "bare Ir(111)", "species": "SiHCl3 (trichlorosilane), after a reaction on the surface. It is split into Cl2Si (bonded to the surface's Ir), H (bonded to the surface's Ir) and Cl (bonded to the surface's Ir). Within the adsorbate 1 Si–H and 1 Si–Cl bonds opened.", "series": ["Core levels of the products of the adsorption of the chlorosilanes on bare Ir(111), changing the number of Cl", "Core levels of the products of the adsorption of SiHCl3 on the close-packed faces of bare metals, changing the metal"], "slab": "The slab was cut from the bulk crystal, with 4 atomic layers. The lowest 2 are held at the bulk's places. Here its cell has 64 Ir, Si, H and 3 Cl in all, on 1.02 nm², which makes 0.98 of the added species per nm².", "definition": "A binding energy is the energy that takes one electron out of that atom's core shell, with the other electrons relaxed and the nuclei held, as in the main line of an X-ray photoelectron spectrum (XPS). It counts from the Fermi level. For a shift from a gas, the clean face's work function is added. A shift is this line less the other, so that a positive one is a higher binding energy. Its initial-state part is the change in the depth of the shell's Kohn–Sham level without a hole, and its final-state part is the rest, which is negative where the hole is better screened. Satellites, multiplets and vibrations are left out.", "method": "Plane-wave PAW DFT in VASP 6.6.1, in r²SCAN, RPBE and PBEsol, all on that one structure, with a cutoff of 450 eV, real-space projectors, Gaussian smearing of 0.15 eV, a shifted 3×3 mesh, and the Coulomb kernel cut off across the vacuum. The PAW files are Ir, Si_GW, H and Cl_GW. Each energy is the difference of two self-consistent total energies, with and without the hole (ΔSCF). The hole is spherical and has no spin, and the rest of the core is frozen. The runs have no spin. The electron goes to the Fermi level. Our own classical correction, for a charge and its mirror image with the calculated dipole, takes out the repulsion of the hole's periodic images. Charges are Bader's, from critic2, and count the hole's own. They're only a rough guide to a shift, since a hole makes its atom's basin swell, and the border between two atoms of one element moves easily. So a species' gain of Bader electrons overstates what the hole draws from the slab, most of all where its atom is bonded to the surface. A bond here is a distance within about 0.4 Å of the sum of two covalent radii. For H that is 0.3 Å, so a line's fragment may be named without an H that bridges to the surface.", "scale": "The calculation gives only differences, so each functional is made to match one measured line of each element, which no shift depends on: Si 2p3/2 at 107.1 eV in SiH4 gas (our estimate from the 107.3 eV that Ozaki et al., 2016 give for Si 2p, which we take for the doublet's centre); Cl 2p3/2 at 207.39 eV in HCl gas (as given by Beach, 1985); Ir 4f7/2 at 60.8 eV from the Fermi level in iridium (as given by the X-Ray Data Booklet).", "known_errors": "Our lab check was on faces of metals, clean and with atoms or small molecules. r²SCAN missed 19 measured shifts of the substrate's own top atoms by 0.07 eV on average, or 20% of their mean size (RPBE by 0.06 eV and PBEsol by 0.06 eV), and by 0.1 at most, and had the right sign in 15 of the 15 of 0.2 eV or more. It missed 34 binding energies by 0.20 eV on average, or 0.05% (RPBE by 0.26 eV and PBEsol by 0.27 eV), and by 0.7 at most. In a change of those from one species or surface to another it missed by 0.29 eV, or 23% of the changes' mean size. That met our own marks. It had no case like this one, with such a species on this sort of substrate, so these values' errors may be larger. On the molecules by which we chose the PAW files, r²SCAN's shifts differed on average from those of all-electron PySCF, whose whole core relaxes, by 0.18 eV for Si (7%; 6 molecules; 0.11 eV in the final-state part alone) and 0.09 eV for Cl (3%; 7 molecules; 0.03 eV in the final-state part alone). No all-electron calculation has tested the frozen core of Ir. In tests on Al, Cu or Ru, a line moved by 0.02 eV on average and 0.07 at most with the holes twice as far apart, at the same coverage (6 holes, in PBEsol); by 0.01 eV on average and 0.02 at most with a finer k-mesh (6 holes, in PBEsol); by 0.04 eV on average and 0.14 at most with a cutoff of 600 eV and exact projectors (6 holes, in r²SCAN). At the top of a tall species the holes' distance moved one by 0.11 eV. No thicker slab of a metal was tested. No shift of a surface species from a free molecule was checked against measurements, and such a one also has the error of the face's vacuum level. The lines are for this coverage, and include the field of the species in the other cells. In three PBEsol tests outside metals, a quarter of the coverage moved a line by 0.14 to 0.37 eV, or 14 to 27% of the species' change to the vacuum level. A line also depends on its structure: bonds 0.02 Å shorter moved one molecule's Hf 4f by 0.22 eV.", "substrate": {"about": "Its own lines are of a hole in a supercell of 64 atoms of the bulk crystal, at the slab's calculated lattice. The scales' crystals have lattices of their own, so even a pure metal's line can differ a little from the one that sets its scale.", "binding_energy_eV": {"Ir 4f7/2": {"r²SCAN": 60.81, "RPBE": 60.81, "PBEsol": 60.81}}, "clean_face's_work_function_eV": {"r²SCAN": 5.56, "RPBE": 5.35, "PBEsol": 5.64}, "work_function_with_the_species_in_r²SCAN_eV": 5.24}, "lines": [{"line": "Si 2p3/2", "atom": "Si1", "which_is": "Si in Cl2Si, bonded to 2 Cl, and to 3 Ir of the surface", "atoms_like_it_with_itself": 1, "bond_lengths_ang": {"Cl": [2.04, 2.14], "surface Ir": [2.27, 2.32, 2.89]}, "height_over_the_clean_face's_outermost_heavy_atom_ang": 1.9, "binding_energy_eV": {"r²SCAN": 100.78, "RPBE": 100.74, "PBEsol": 100.79}, "shifts": [{"from": "free SiHCl3's Si bonded to H and 3 Cl", "eV": {"r²SCAN": -3.2, "RPBE": -3.23, "PBEsol": -2.95}, "initial-state_part_in_r²SCAN_eV": -0.02, "final-state_part_in_r²SCAN_eV": -3.18}], "in_r²SCAN": {"bader_charge_without_and_with_the_hole_e": [2.25, 1.1], "species'_gain_of_bader_electrons_with_the_hole": 1.72, "correction_for_the_hole's_images_already_included_eV": 0.0}}, {"line": "Cl 2p3/2", "atom": "Cl2", "which_is": "Cl, bonded to 3 Ir of the surface", "atoms_like_it_with_itself": 1, "bond_lengths_ang": {"surface Ir": [2.48, 2.49, 2.49]}, "height_over_the_clean_face's_outermost_heavy_atom_ang": 1.9, "binding_energy_eV": {"r²SCAN": 198.77, "RPBE": 198.86, "PBEsol": 198.91}, "shifts": [{"from": "free SiHCl3's Cl bonded to Si", "eV": {"r²SCAN": -2.27, "RPBE": -2.3, "PBEsol": -2.04}, "initial-state_part_in_r²SCAN_eV": 1.52, "final-state_part_in_r²SCAN_eV": -3.79}], "in_r²SCAN": {"bader_charge_without_and_with_the_hole_e": [-0.35, 0.01], "species'_gain_of_bader_electrons_with_the_hole": 0.67, "correction_for_the_hole's_images_already_included_eV": 0.0}}, {"line": "Cl 2p3/2", "atom": "Cl3", "which_is": "Cl in Cl2Si, bonded to Si, and to Ir of the surface", "atoms_like_it_with_itself": 1, "bond_lengths_ang": {"Si": [2.14], "surface Ir": [2.64]}, "height_over_the_clean_face's_outermost_heavy_atom_ang": 2.7, "binding_energy_eV": {"r²SCAN": 198.87, "RPBE": 198.89, "PBEsol": 198.89}, "shifts": [{"from": "free SiHCl3's Cl bonded to Si", "eV": {"r²SCAN": -2.17, "RPBE": -2.26, "PBEsol": -2.06}, "initial-state_part_in_r²SCAN_eV": 0.89, "final-state_part_in_r²SCAN_eV": -3.06}], "in_r²SCAN": {"bader_charge_without_and_with_the_hole_e": [-0.66, -0.07], "species'_gain_of_bader_electrons_with_the_hole": 0.72, "correction_for_the_hole's_images_already_included_eV": -0.03}}, {"line": "Cl 2p3/2", "atom": "Cl4", "which_is": "Cl in Cl2Si, bonded to Si", "atoms_like_it_with_itself": 1, "bond_lengths_ang": {"Si": [2.04]}, "height_over_the_clean_face's_outermost_heavy_atom_ang": 3.6, "binding_energy_eV": {"r²SCAN": 199.09, "RPBE": 199.11, "PBEsol": 199.08}, "shifts": [{"from": "free SiHCl3's Cl bonded to Si", "eV": {"r²SCAN": -1.95, "RPBE": -2.05, "PBEsol": -1.87}, "initial-state_part_in_r²SCAN_eV": 0.38, "final-state_part_in_r²SCAN_eV": -2.33}], "in_r²SCAN": {"bader_charge_without_and_with_the_hole_e": [-0.74, -0.05], "species'_gain_of_bader_electrons_with_the_hole": 0.81, "correction_for_the_hole's_images_already_included_eV": -0.09}}, {"line": "Ir 4f7/2", "atom": "Ir5", "which_is": "surface Ir bonded to 9 Ir, and to Cl and Si of the species", "atoms_like_it_with_itself": 1, "bond_lengths_ang": {"Ir": "2.66 to 2.81", "species Cl": [2.64], "species Si": [2.89]}, "height_over_the_clean_face's_outermost_heavy_atom_ang": 0.1, "binding_energy_eV": {"r²SCAN": 60.46, "RPBE": 60.46, "PBEsol": 60.48}, "shifts": [{"from": "the substrate's own line", "eV": {"r²SCAN": -0.34, "RPBE": -0.35, "PBEsol": -0.33}, "initial-state_part_in_r²SCAN_eV": -0.32, "final-state_part_in_r²SCAN_eV": -0.02}], "in_r²SCAN": {"bader_charge_without_and_with_the_hole_e": [0.03, -0.12], "correction_for_the_hole's_images_already_included_eV": 0.0}}, {"line": "Ir 4f7/2", "atom": "Ir6", "which_is": "surface Ir bonded to H and 9 Ir, and to Si of the species", "atoms_like_it_with_itself": 1, "bond_lengths_ang": {"H": [1.59], "Ir": "2.67 to 2.87", "species Si": [2.32]}, "height_over_the_clean_face's_outermost_heavy_atom_ang": 0.2, "binding_energy_eV": {"r²SCAN": 60.8, "RPBE": 60.77, "PBEsol": 60.73}, "shifts": [{"from": "the substrate's own line", "eV": {"r²SCAN": -0.01, "RPBE": -0.04, "PBEsol": -0.07}, "initial-state_part_in_r²SCAN_eV": -0.31, "final-state_part_in_r²SCAN_eV": 0.3}], "in_r²SCAN": {"bader_charge_without_and_with_the_hole_e": [-0.46, -0.58], "correction_for_the_hole's_images_already_included_eV": 0.0}}, {"line": "Ir 4f7/2", "atom": "Ir7", "which_is": "surface Ir bonded to 9 Ir, and to Si of the species", "atoms_like_it_with_itself": 1, "bond_lengths_ang": {"Ir": "2.66 to 2.84", "species Si": [2.27]}, "height_over_the_clean_face's_outermost_heavy_atom_ang": 0.1, "binding_energy_eV": {"r²SCAN": 60.5, "RPBE": 60.49, "PBEsol": 60.48}, "shifts": [{"from": "the substrate's own line", "eV": {"r²SCAN": -0.31, "RPBE": -0.32, "PBEsol": -0.33}, "initial-state_part_in_r²SCAN_eV": -0.48, "final-state_part_in_r²SCAN_eV": 0.17}], "in_r²SCAN": {"bader_charge_without_and_with_the_hole_e": [-0.55, -0.65], "correction_for_the_hole's_images_already_included_eV": 0.0}}, {"line": "Ir 4f7/2", "atom": "Ir8", "which_is": "surface Ir bonded to 9 Ir, and to Cl of the species", "atoms_like_it_with_itself": 3, "bond_lengths_ang": {"Ir": "2.64 to 2.78", "species Cl": [2.49]}, "height_over_the_clean_face's_outermost_heavy_atom_ang": 0.0, "binding_energy_eV": {"r²SCAN": 60.46, "RPBE": 60.46, "PBEsol": 60.48}, "shifts": [{"from": "the substrate's own line", "eV": {"r²SCAN": -0.35, "RPBE": -0.34, "PBEsol": -0.33}, "initial-state_part_in_r²SCAN_eV": -0.34, "final-state_part_in_r²SCAN_eV": -0.01}], "in_r²SCAN": {"bader_charge_without_and_with_the_hole_e": [0.04, -0.11], "correction_for_the_hole's_images_already_included_eV": 0.0}}], "agreement_of_the_functionals": {"shifts_whose_sign_they_agree_on": 7, "shifts_whose_sign_they_disagree_on": 0, "other_shifts_within_0.1_eV_of_zero_in_one_or_more": 1, "their_mean_span": "0.13 eV, or 10% of the shifts' mean size"}, "clean_face's_top_atoms'_binding_energies_in_r²SCAN_eV": ["Ir bonded to 9 Ir, 0.0 Å deep: 60.34", "Ir bonded to 12 Ir, 2.2 Å deep: 60.96"], "structure": {"about": "In Å, with z along the outward normal. The atoms with lines are numbered, and the rest of the species and the slab's nearest atoms follow.", "cell_ang": [[10.844, 0.0, 0.0], [-5.422, 9.391, 0.0], [0.0, 0.0, 21.0]], "atoms": ["Si1 0.00 0.00 0.00", "Cl2 6.00 -1.76 0.00", "Cl3 1.76 -0.93 0.77", "Cl4 -1.02 0.56 1.68", "Ir5 1.96 -1.00 -1.87", "Ir6 0.58 1.45 -1.72", "Ir7 -0.81 -1.02 -1.86", "Ir8 6.00 -3.37 -1.90", "H 0.93 2.05 -0.28", "Ir 7.38 -0.96 -1.91", "Ir 4.62 -0.95 -1.91", "Ir 6.00 -4.87 -4.07", "Ir -2.10 -3.34 -1.94", "Ir 4.62 -5.65 -1.93", "Ir 1.96 3.73 -1.93", "Ir 3.29 -0.21 -4.05", "Ir 3.26 -3.35 -1.94", "Ir -2.14 -0.20 -4.07", "Ir 1.93 -2.53 -4.09", "Ir -0.77 -2.54 -4.11", "Ir 4.64 -2.54 -4.10", "Ir 7.36 -2.54 -4.10", "Ir 0.57 -3.35 -1.94", "Ir 0.57 -0.19 -4.07", "Ir 3.32 1.40 -1.93", "Ir -2.17 1.40 -1.92", "Ir -0.76 2.14 -4.09", "Ir 1.93 2.14 -4.10"]}, "run_times": ["the ground state of a slab in VASP, in PBEsol and then RPBE and then r²SCAN (69 atoms): 3,010 s on 16 vCPUs (AMD EPYC).", "a core hole of a slab in VASP, in PBEsol and then RPBE and then r²SCAN, 8 runs (69 atoms): 1,295 to 2,898 s each on 16 vCPUs (AMD EPYC, Intel Xeon)."]}